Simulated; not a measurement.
{"step": "SiCl3CH3* → CH3* + SiCl3*", "face": "CsCl-type RuSi(110)", "about": "Part of a network of reactions for the thermal atomic layer deposition of RuSi on itself. The slab was cut from the crystal at rev-vdW-DF2's lattice (a = 2.931 Å), and is 6.3 Å thick, with its lowest 50% of atoms held and Ru and Si outermost. In rev-vdW-DF2 it had the lowest surface energy of 8 endings of 5 low-index faces that aren't polar, each in its smallest cell, at chemical potentials midway between those of the film's equilibria with its two neighbouring solids. In rev-vdW-DF2's tests of this slab with Cl, CO and an adatom, a finer k-mesh than the energies' moved an energy of adsorption by up to 0.03 eV (1.5%), a wider cell (where the site was the same) by 0.02 eV (1.1%), and more held layers by 0.04 eV (2.2%), where the percentages are of those energies' mean size. The film is taken to be this form of the crystal, though it may grow in another, or be amorphous.", "method": "Plane-wave PAW DFT in our DFT code. rev-vdW-DF2 made the structures and vibrations, from starts that learned potentials proposed, and r²SCAN+rVV10, optB88-vdW and RPBE are single points on those structures. optB88-vdW is close kin to rev-vdW-DF2, so their agreement shows little, and RPBE has no dispersion, so it binds large fragments too weakly. A star marks what is adsorbed. Each fragment is alone in its cell on a clean face, where a film that grows is crowded and rough. Energies are electronic, with no zero-point energy unless they say so. The slab is Ru32Si32, with its lowest 32 atoms held, in a cell of 0.97 nm² by 25 Å, with a dipole correction. Its k-mesh is 2×2 shifted for structures and 3×3 for energies, which are extrapolated from a Gaussian smearing of 0.2 eV. Each energy had a search for lower electronic states. rev-vdW-DF2's also tested for a magnet, and the other methods have spin only where it found one. Wavenumbers are with the slab held still, so by the reduced mass the stretch of a bond to one of its atoms is too low, by up to about half where that atom is much the lighter. Reactants and products are each at their lowest found, and apart, from runs that aren't among those timed here. For a metal complex that any cycle doses, a whole silane, H2, O2, O3 and N2O, that is only among the forms in which it lands from the gas. Free molecules and solids were relaxed in rev-vdW-DF2 too, in cells and meshes of their own, and each method has one cutoff for them and the slab. Atoms count as bonded within 1.22 times the sum of their covalent radii plus 0.1 Å, and hollows of different stacking aren't told apart.", "search": "The learned potential PET-MAD began 36 scans and 80 guesses with the bonds half made, and refined the lowest, which it also tried at 24 other places. Another learned potential climbed from 32 copies of the lowest tops. DFT tried 1 of the lowest paths, and a lower one may exist. Moves between sites and conformers are taken to be faster than the step. One calculator jumped between all these structures, which is the likely cause of any warning on its trajectory's energy.", "known_errors": ["Against 15 barriers of small molecules on Ru, Rh, Ir and NiAl, derived from measurements (three are those of functionals that match molecular beams, one of them RPBE), the mean absolute error was 0.41 eV (46% of the mean size) in rev-vdW-DF2, 0.50 (55%) in r²SCAN+rVV10, 0.35 (39%) in optB88-vdW and 0.16 (18%) in RPBE. On average rev-vdW-DF2 put the 7 from the gas 0.56 eV (77%) too low, the 5 splittings on the surface 0.29 eV (31%) too low and the 3 recombinations 0.28 eV (22%) too high. In rev-vdW-DF2, 29 differences between them of over 0.2 eV (0.87 on average) were 58% off, and 86% had the right sign. So rev-vdW-DF2 missed our pass mark (0.2 eV and 25%, with differences under 50% off and 85% right in sign). RPBE met it. Trends between faces are barely tested. No measured case had a halogen, a precursor or a large ligand, or was on Mo or a silicide.", "A random 162 steps were searched again on PET-MAD alone, about three times as hard and from another seed. In rev-vdW-DF2 its top was over 0.1 eV lower (about 14% of a typical barrier) in 24, and that much higher in 11. Only 10 of the lower ones were converged saddles that lead to the products, and those were at most 0.5 eV lower.", "As a test of the program alone, VASP made r²SCAN+rVV10 single points on the same structures for 1099 steps of smaller fragments without spin. Its barriers differed from our DFT code's by a mean 0.004 eV (0.6% of their mean size), and by at most 0.03."], "outcome": "The top is a saddle that was converged on DFT's forces, with a negative curvature along its mode. DFT relaxations from its two sides gave the structures before and after it. Those could stop at 0.05 eV/Å, so either may be a shelf and no true minimum. It's the highest point of a path of several stages, not all of which DFT followed. The C–Si distance is already 2.69 Å in the minimum before this saddle, which is past what counts as a bond. ", "top_above_the_reactants_eV": {"r²SCAN+rVV10": 0.91, "optB88-vdW": 0.89, "RPBE": 1.25}, "top_above_the_free_molecule_eV": {"r²SCAN+rVV10": 0.3, "optB88-vdW": 0.36, "RPBE": 1.77, "signs": "agree"}, "reaction_energy_eV": {"rev-vdW-DF2": -0.41, "r²SCAN+rVV10": -0.3, "optB88-vdW": -0.35, "RPBE": -0.16, "range": "0.25 eV, 82% of their mean size (0.11 eV without RPBE)", "signs": "agree"}, "rates": {"about": "By transition-state theory, at kT/h over the highest in free energy of the top and the two sides, with no tunnelling, diffusion or count of equivalent paths. Where two fragments meet, a constant is per site, and is to be multiplied by both coverages. The adsorbate's atoms vibrate harmonically on a rigid slab, with imaginary modes and those under 50 cm⁻¹ raised to that, which understates the entropy of what is loosely bound.", "°C": [200, 300, 400], "forward": {"rev-vdW-DF2_zero_point_change_to_the_top_eV": -0.05, "rev-vdW-DF2_prefactor_over_the_top_at_300_°C_per_s": "1.5e+11", "log10_rate_constant_per_s": {"rev-vdW-DF2": [4.2, 5.4, 6.3], "r²SCAN+rVV10": [2.0, 3.6, 4.7], "optB88-vdW": [2.2, 3.8, 4.9], "RPBE": [-1.7, 0.5, 2.1], "range": [5.9, 4.9, 4.2], "range_without_RPBE": [2.2, 1.8, 1.6]}}, "backward": {"rev-vdW-DF2_zero_point_change_to_the_top_eV": -0.01, "rev-vdW-DF2_prefactor_over_the_top_at_300_°C_per_s": "1.9e+11", "log10_rate_constant_per_s": {"rev-vdW-DF2": [-0.4, 1.6, 3.0], "r²SCAN+rVV10": [-1.4, 0.8, 2.3], "optB88-vdW": [-1.7, 0.5, 2.1], "RPBE": [-3.6, -1.1, 0.8], "range": [3.2, 2.7, 2.2], "range_without_RPBE": [1.3, 1.1, 0.9]}}, "from_the_gas": {"about": "Of an ideal gas that is trapped at every collision, and then either leaves or takes this step, on 15 sites a nm².", "collisions_per_site_and_s_at_10_Pa": [6600.0, 6000.0, 5500.0], "log10_chance_per_collision": {"rev-vdW-DF2": [-7.5, -7.0, -6.6], "r²SCAN+rVV10": [-8.2, -7.6, -7.1], "optB88-vdW": [-8.9, -8.1, -7.5], "RPBE": [-23.9, -20.5, -18.1], "range": [16.4, 13.5, 11.5], "range_without_RPBE": [1.4, 1.1, 0.9]}}}, "in_rev-vdW-DF2": {"apart": {"SiCl3CH3*": "Cl to 1 Ru (×2)", "CH3*": "C to 1 Ru", "SiCl3*": "Cl to 1 Ru; Si to 1 Ru"}, "along_the_path": {"before": {"eV_against_the_top_on_the_structures_mesh": -0.18, "parting_C1–Si5_Å": 2.69, "bonded": "C to 2 Ru; H to 1 Ru; Si to 1 Ru; Cl to 1 Ru"}, "top": {"eV_against_the_top_on_the_structures_mesh": 0.0, "parting_C1–Si5_Å": 2.86, "bonded": "C to 1 Ru; H to 1 Ru; Si to 2 Ru; Cl to 1 Ru"}, "after": {"eV_against_the_top_on_the_structures_mesh": -0.48, "parting_C1–Si5_Å": 2.92, "bonded": "C to 1 Ru; Si to 2 Ru and 2 Si; Cl to 1 Ru"}}, "at_the_top": {"bonds_to_the_slab_Å": {"C1–Ru(s)": [2.23], "H4–Ru(s)": [1.97], "Si5–Ru(s)": [2.42, 2.48], "Cl7–Ru(s)": [2.53]}, "own_bonds_Å": {"C1–H2": 1.1, "C1–H3": 1.1, "C1–H4": 1.15, "Si5–Cl6": 2.09, "Si5–Cl7": 2.51, "Si5–Cl8": 2.09}, "bader_charge_e": -0.39, "bader_charges_e": {"C1": -0.27, "H2": 0.05, "H3": 0.05, "H4": -0.04, "Si5": 1.77, "Cl6": -0.72, "Cl7": -0.51, "Cl8": -0.72}, "work_function_eV": {"clean": 5.14, "with_it": 5.33}, "d_band_centre_of_the_bonded_atoms_when_clean_eV": -1.33, "largest_move_of_a_slab_atom_Å": 0.34, "wavenumbers_cm-1": "78i 48 56 123 130 131 133 150 190 238 247 254 343 398 488 497 743 806 1277 1293 1447 2410 2971 3048", "structure_Å": "C1 0.00 0.00 1.95; H2 0.83 -0.39 2.56; H3 -0.64 0.65 2.56; H4 -0.66 -0.93 1.81; Si5 1.64 2.34 2.01; Cl6 2.89 1.25 3.29; Cl7 3.08 4.37 2.33; Cl8 0.21 3.15 3.29; Ru(s) 0.75 1.07 0.15; Ru(s) -0.86 -1.19 -0.13; Ru(s) 2.49 3.54 0.02"}}, "notes": ["SiCl3CH3* is taken as it lands from the gas, with no full bond from its Si to the slab. A form with one may be much lower, and may be the one in which it lands on another face.", "Past the top further bonds part, to give CH3* + SiCl2* + Cl*, so the path doesn't end at the equation's products, and any backward rate follows only from detailed balance.", "In RPBE the reactant lies above the free molecule at this structure, so that method's rates here mean little."], "run_times": ["a search for a fragment's poses with the learned potential PET-MAD (72 atoms): 436 s on 16 vCPUs (AMD EPYC).", "a search for a step's saddles with the learned potential PET-MAD (72 atoms): 3,545 s on 16 vCPUs (AMD EPYC).", "rev-vdW-DF2 search for a saddle and its ends in our DFT code, with the learned potential PET-MAD choosing the steps, 2 runs (72 atoms): 308 to 512 s each on 16 vCPUs (AMD EPYC).", "rev-vdW-DF2 relaxation of a slab in our DFT code (64 atoms): 22 s on 16 vCPUs (AMD EPYC).", "rev-vdW-DF2 single point on a slab in our DFT code, with a search for lower electronic states, 3 runs (64 to 72 atoms): 13 to 233 s each on 16 vCPUs (AMD EPYC).", "r²SCAN+rVV10 single point on a slab in our DFT code, with a search for lower electronic states, 2 runs (64 to 72 atoms): 79 to 147 s each on 16 vCPUs (AMD EPYC).", "optB88-vdW single point on a slab in our DFT code, with a search for lower electronic states, 2 runs (64 to 72 atoms): 22 to 50 s each on 16 vCPUs (AMD EPYC).", "RPBE single point on a slab in our DFT code, with a search for lower electronic states, 2 runs (64 to 72 atoms): 19 to 34 s each on 16 vCPUs (AMD EPYC).", "searches for saddles and their ends with a learned potential, and not DFT (72 atoms): 26 s on one shared H100.", "rev-vdW-DF2 force constants of an adsorbate by finite differences in our DFT code, 2 runs (72 atoms): 289 to 343 s each on 16 vCPUs (AMD EPYC)."]}